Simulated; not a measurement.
{"series": "A molecule breaks one of a surface atom's bonds (the proton's relay: none; the surface: amorphous SiO₂ with 4.1 Si–CH₃ per nm²; the site: 3; the bond: to CH₃; the atom's end groups: (CH₃); the atom's bonds to the solid: 3)", "what_changes": "the etchant", "about": "These values are gathered from the members' own records, and the series may have further members that aren't given here. A pair of members is compared in the methods that have both. The methods disagree on it if two put it in opposite orders, each by more than any stated margin, and it's otherwise too close to tell if one is within that margin. Signs are counted likewise. A percentage is null where the mean size is within the margin. Agreement between methods doesn't show that they're right.", "quantities": [{"quantity": "the barrier from the lowest earlier minimum on the surface to the saddle, in eV", "methods_and_checks": ["Plane-wave PAW DFT on slabs in VASP 6.6.1, with no zero-point terms. A learned potential proposed the structures, r²SCAN+rVV10 converged them, and any other method is a single point on those. Where 17 saddles from the same search were set against experiments, mostly for small molecules on silicon and metals, r²SCAN+rVV10's energy from the gas was off by 0.38 eV on average (70% of their mean size), and too low in 16. Against seven measured activation energies of eliminations from silanes, halodisilanes and germanes in the gas, r²SCAN+rVV10 with zero-point terms was off by 0.18 eV on average (8%), and missed our mark on the changes between like reactions (0.28 eV off, or about 100% of their mean size). On those molecules ωB97M-V (7%) and CCSD(T) (5%) met our marks. The highest step of one atom's removal didn't predict the measured activation energies of eight whole etches of Si and SiO₂, and missed our mark. Three of those, all by halogens or their atoms, had a stage for which no path to a stable product was found, and the other five were off by 0.8 eV on average (about 80%). These checks, and any counts of repeated searches, are from calculations in our DFT code, another code. The quickest 26 of 28 steps that were searched afresh in both codes had the same sort of outcome, though in one a search found only a part of the path. Their r²SCAN+rVV10 barriers and other energies differed by a mean 0.018 eV (under 2%), and by at most 0.05 eV but for two reaction energies (0.13 and 0.28 eV), whose searches probably found different products. The other 2 weren't compared. RPBE has no dispersion term, so can put a state that dispersion binds, as it does a large adsorbed molecule, far too high. The methods' agreement is therefore also counted without it. A value “on a cluster” is a hybrid's on the slab, corrected to the named method on a cluster that is cut from it, and so isn't independent of that hybrid's."], "members": [{"member": "HCl", "note": "Its own record lists a doubt. Its layer is crowded, and the value includes that strain or its relief.", "r²SCAN+rVV10": 2.16, "CCSD(T) on a cluster": 2.5, "HSE06-D3(BJ)": 2.27, "rev-vdW-DF2": 2.14, "RPBE": 2.19, "ωB97M-V on a cluster": 2.39}, {"member": "HF", "note": "Its own record lists a doubt. Its layer is crowded, and the value includes that strain or its relief.", "r²SCAN+rVV10": 1.97, "CCSD(T) on a cluster": 2.26, "HSE06-D3(BJ)": 2.11, "rev-vdW-DF2": 1.96, "RPBE": 2.08, "ωB97M-V on a cluster": 2.14}, {"member": "H₂O", "note": "Its own record lists a doubt. Its layer is crowded, and the value includes that strain or its relief.", "r²SCAN+rVV10": 2.2, "HSE06-D3(BJ)": 2.3, "rev-vdW-DF2": 2.15, "RPBE": 2.15}], "agreement": {"margin": 0.03, "all methods but CCSD(T) on a cluster and RPBE and ωB97M-V on a cluster": {"on_each_member's_sign": {"agree": 3, "disagree": 0}, "on_each_pair's_order": {"agree": 2, "disagree": 0, "too_close_to_tell": 1}}, "all methods": {"on_each_member's_sign": {"agree": 3, "disagree": 0}, "on_each_pair's_order": {"agree": 2, "disagree": 1}}, "HSE06-D3(BJ) against r²SCAN+rVV10": {"on_each_member's_sign": {"agree": 3, "disagree": 0}, "on_each_pair's_order": {"agree": 2, "disagree": 0, "too_close_to_tell": 1}, "mean_difference": 0.117, "mean_absolute_difference_as_percent_of_the_mean_size": 5.5, "mean_absolute_difference_in_changes_between_members_as_percent_of_their_mean_size": 17.4}, "rev-vdW-DF2 against r²SCAN+rVV10": {"on_each_member's_sign": {"agree": 3, "disagree": 0}, "on_each_pair's_order": {"agree": 2, "disagree": 0, "too_close_to_tell": 1}, "mean_difference": -0.0267, "mean_absolute_difference_as_percent_of_the_mean_size": 1.3, "mean_absolute_difference_in_changes_between_members_as_percent_of_their_mean_size": 17.4}, "RPBE against r²SCAN+rVV10": {"on_each_member's_sign": {"agree": 3, "disagree": 0}, "on_each_pair's_order": {"agree": 2, "disagree": 1}, "mean_difference": 0.03, "mean_absolute_difference_as_percent_of_the_mean_size": 3.0, "mean_absolute_difference_in_changes_between_members_as_percent_of_their_mean_size": 69.6}, "CCSD(T) on a cluster against r²SCAN+rVV10": {"on_each_member's_sign": {"agree": 2, "disagree": 0}, "on_each_pair's_order": {"agree": 1, "disagree": 0}, "mean_difference": 0.315, "mean_absolute_difference_as_percent_of_the_mean_size": 15.3, "mean_absolute_difference_in_changes_between_members_as_percent_of_their_mean_size": 26.3}, "ωB97M-V on a cluster against r²SCAN+rVV10": {"on_each_member's_sign": {"agree": 2, "disagree": 0}, "on_each_pair's_order": {"agree": 1, "disagree": 0}, "mean_difference": 0.2, "mean_absolute_difference_as_percent_of_the_mean_size": 9.7, "mean_absolute_difference_in_changes_between_members_as_percent_of_their_mean_size": 31.6}}}, {"quantity": "the largest rise on the whole way from the reactants to the products, any desorption included, in eV", "methods_and_checks": ["Plane-wave PAW DFT on slabs in VASP 6.6.1, with no zero-point terms. A learned potential proposed the structures, r²SCAN+rVV10 converged them, and any other method is a single point on those. Where 17 saddles from the same search were set against experiments, mostly for small molecules on silicon and metals, r²SCAN+rVV10's energy from the gas was off by 0.38 eV on average (70% of their mean size), and too low in 16. Against seven measured activation energies of eliminations from silanes, halodisilanes and germanes in the gas, r²SCAN+rVV10 with zero-point terms was off by 0.18 eV on average (8%), and missed our mark on the changes between like reactions (0.28 eV off, or about 100% of their mean size). On those molecules ωB97M-V (7%) and CCSD(T) (5%) met our marks. The highest step of one atom's removal didn't predict the measured activation energies of eight whole etches of Si and SiO₂, and missed our mark. Three of those, all by halogens or their atoms, had a stage for which no path to a stable product was found, and the other five were off by 0.8 eV on average (about 80%). These checks, and any counts of repeated searches, are from calculations in our DFT code, another code. The quickest 26 of 28 steps that were searched afresh in both codes had the same sort of outcome, though in one a search found only a part of the path. Their r²SCAN+rVV10 barriers and other energies differed by a mean 0.018 eV (under 2%), and by at most 0.05 eV but for two reaction energies (0.13 and 0.28 eV), whose searches probably found different products. The other 2 weren't compared. RPBE has no dispersion term, so can put a state that dispersion binds, as it does a large adsorbed molecule, far too high. The methods' agreement is therefore also counted without it. A value “on a cluster” is a hybrid's on the slab, corrected to the named method on a cluster that is cut from it, and so isn't independent of that hybrid's."], "members": [{"member": "HCl", "note": "Its own record lists a doubt. Its layer is crowded, and the value includes that strain or its relief.", "r²SCAN+rVV10": 2.16, "CCSD(T) on a cluster": 2.5, "HSE06-D3(BJ)": 2.27, "rev-vdW-DF2": 2.14, "RPBE": 2.19, "ωB97M-V on a cluster": 2.39}, {"member": "HF", "note": "Its own record lists a doubt. Its layer is crowded, and the value includes that strain or its relief.", "r²SCAN+rVV10": 1.97, "CCSD(T) on a cluster": 2.26, "HSE06-D3(BJ)": 2.11, "rev-vdW-DF2": 1.96, "RPBE": 2.08, "ωB97M-V on a cluster": 2.14}, {"member": "H₂O", "note": "Its own record lists a doubt. Its layer is crowded, and the value includes that strain or its relief.", "r²SCAN+rVV10": 2.2, "HSE06-D3(BJ)": 2.3, "rev-vdW-DF2": 2.15, "RPBE": 2.15}], "agreement": {"margin": 0.03, "all methods but CCSD(T) on a cluster and RPBE and ωB97M-V on a cluster": {"on_each_member's_sign": {"agree": 3, "disagree": 0}, "on_each_pair's_order": {"agree": 2, "disagree": 0, "too_close_to_tell": 1}}, "all methods": {"on_each_member's_sign": {"agree": 3, "disagree": 0}, "on_each_pair's_order": {"agree": 2, "disagree": 1}}, "HSE06-D3(BJ) against r²SCAN+rVV10": {"on_each_member's_sign": {"agree": 3, "disagree": 0}, "on_each_pair's_order": {"agree": 2, "disagree": 0, "too_close_to_tell": 1}, "mean_difference": 0.117, "mean_absolute_difference_as_percent_of_the_mean_size": 5.5, "mean_absolute_difference_in_changes_between_members_as_percent_of_their_mean_size": 17.4}, "rev-vdW-DF2 against r²SCAN+rVV10": {"on_each_member's_sign": {"agree": 3, "disagree": 0}, "on_each_pair's_order": {"agree": 2, "disagree": 0, "too_close_to_tell": 1}, "mean_difference": -0.0267, "mean_absolute_difference_as_percent_of_the_mean_size": 1.3, "mean_absolute_difference_in_changes_between_members_as_percent_of_their_mean_size": 17.4}, "RPBE against r²SCAN+rVV10": {"on_each_member's_sign": {"agree": 3, "disagree": 0}, "on_each_pair's_order": {"agree": 2, "disagree": 1}, "mean_difference": 0.03, "mean_absolute_difference_as_percent_of_the_mean_size": 3.0, "mean_absolute_difference_in_changes_between_members_as_percent_of_their_mean_size": 69.6}, "CCSD(T) on a cluster against r²SCAN+rVV10": {"on_each_member's_sign": {"agree": 2, "disagree": 0}, "on_each_pair's_order": {"agree": 1, "disagree": 0}, "mean_difference": 0.315, "mean_absolute_difference_as_percent_of_the_mean_size": 15.3, "mean_absolute_difference_in_changes_between_members_as_percent_of_their_mean_size": 26.3}, "ωB97M-V on a cluster against r²SCAN+rVV10": {"on_each_member's_sign": {"agree": 2, "disagree": 0}, "on_each_pair's_order": {"agree": 1, "disagree": 0}, "mean_difference": 0.2, "mean_absolute_difference_as_percent_of_the_mean_size": 9.7, "mean_absolute_difference_in_changes_between_members_as_percent_of_their_mean_size": 31.6}}}, {"quantity": "the saddle's energy from the gas, in eV", "methods_and_checks": ["Plane-wave PAW DFT on slabs in VASP 6.6.1, with no zero-point terms. A learned potential proposed the structures, r²SCAN+rVV10 converged them, and any other method is a single point on those. Where 17 saddles from the same search were set against experiments, mostly for small molecules on silicon and metals, r²SCAN+rVV10's energy from the gas was off by 0.38 eV on average (70% of their mean size), and too low in 16. Against seven measured activation energies of eliminations from silanes, halodisilanes and germanes in the gas, r²SCAN+rVV10 with zero-point terms was off by 0.18 eV on average (8%), and missed our mark on the changes between like reactions (0.28 eV off, or about 100% of their mean size). On those molecules ωB97M-V (7%) and CCSD(T) (5%) met our marks. The highest step of one atom's removal didn't predict the measured activation energies of eight whole etches of Si and SiO₂, and missed our mark. Three of those, all by halogens or their atoms, had a stage for which no path to a stable product was found, and the other five were off by 0.8 eV on average (about 80%). These checks, and any counts of repeated searches, are from calculations in our DFT code, another code. The quickest 26 of 28 steps that were searched afresh in both codes had the same sort of outcome, though in one a search found only a part of the path. Their r²SCAN+rVV10 barriers and other energies differed by a mean 0.018 eV (under 2%), and by at most 0.05 eV but for two reaction energies (0.13 and 0.28 eV), whose searches probably found different products. The other 2 weren't compared. RPBE has no dispersion term, so can put a state that dispersion binds, as it does a large adsorbed molecule, far too high. The methods' agreement is therefore also counted without it. A value “on a cluster” is a hybrid's on the slab, corrected to the named method on a cluster that is cut from it, and so isn't independent of that hybrid's."], "members": [{"member": "HCl", "note": "Its own record lists a doubt. Its layer is crowded, and the value includes that strain or its relief.", "r²SCAN+rVV10": 1.79, "CCSD(T) on a cluster": 2.14, "HSE06-D3(BJ)": 1.87, "rev-vdW-DF2": 1.77, "RPBE": 2.16, "ωB97M-V on a cluster": 2.02}, {"member": "HF", "note": "Its own record lists a doubt. Its layer is crowded, and the value includes that strain or its relief.", "r²SCAN+rVV10": 1.54, "CCSD(T) on a cluster": 1.89, "HSE06-D3(BJ)": 1.71, "rev-vdW-DF2": 1.54, "RPBE": 1.86, "ωB97M-V on a cluster": 1.75}, {"member": "H₂O", "note": "Its own record lists a doubt. Its layer is crowded, and the value includes that strain or its relief.", "r²SCAN+rVV10": 1.76, "CCSD(T) on a cluster": 2.07, "HSE06-D3(BJ)": 1.89, "rev-vdW-DF2": 1.74, "RPBE": 2.14, "ωB97M-V on a cluster": 1.95}], "agreement": {"margin": 0.03, "all methods but CCSD(T) on a cluster and RPBE and ωB97M-V on a cluster": {"on_each_member's_sign": {"agree": 3, "disagree": 0}, "on_each_pair's_order": {"agree": 2, "disagree": 0, "too_close_to_tell": 1}}, "all methods": {"on_each_member's_sign": {"agree": 3, "disagree": 0}, "on_each_pair's_order": {"agree": 2, "disagree": 0, "too_close_to_tell": 1}}, "HSE06-D3(BJ) against r²SCAN+rVV10": {"on_each_member's_sign": {"agree": 3, "disagree": 0}, "on_each_pair's_order": {"agree": 2, "disagree": 0, "too_close_to_tell": 1}, "mean_difference": 0.127, "mean_absolute_difference_as_percent_of_the_mean_size": 7.5, "mean_absolute_difference_in_changes_between_members_as_percent_of_their_mean_size": 36.0}, "rev-vdW-DF2 against r²SCAN+rVV10": {"on_each_member's_sign": {"agree": 3, "disagree": 0}, "on_each_pair's_order": {"agree": 2, "disagree": 0, "too_close_to_tell": 1}, "mean_difference": -0.0133, "mean_absolute_difference_as_percent_of_the_mean_size": 0.8, "mean_absolute_difference_in_changes_between_members_as_percent_of_their_mean_size": 8.0}, "CCSD(T) on a cluster against r²SCAN+rVV10": {"on_each_member's_sign": {"agree": 3, "disagree": 0}, "on_each_pair's_order": {"agree": 2, "disagree": 0, "too_close_to_tell": 1}, "mean_difference": 0.337, "mean_absolute_difference_as_percent_of_the_mean_size": 19.8, "mean_absolute_difference_in_changes_between_members_as_percent_of_their_mean_size": 16.0}, "RPBE against r²SCAN+rVV10": {"on_each_member's_sign": {"agree": 3, "disagree": 0}, "on_each_pair's_order": {"agree": 2, "disagree": 0, "too_close_to_tell": 1}, "mean_difference": 0.357, "mean_absolute_difference_as_percent_of_the_mean_size": 21.0, "mean_absolute_difference_in_changes_between_members_as_percent_of_their_mean_size": 24.0}, "ωB97M-V on a cluster against r²SCAN+rVV10": {"on_each_member's_sign": {"agree": 3, "disagree": 0}, "on_each_pair's_order": {"agree": 2, "disagree": 0, "too_close_to_tell": 1}, "mean_difference": 0.21, "mean_absolute_difference_as_percent_of_the_mean_size": 12.4, "mean_absolute_difference_in_changes_between_members_as_percent_of_their_mean_size": 16.0}}}, {"quantity": "the adsorption energy, in eV", "methods_and_checks": ["Plane-wave PAW DFT on slabs in VASP 6.6.1, with no zero-point terms. A learned potential proposed the structures, r²SCAN+rVV10 converged them, and any other method is a single point on those. Where 17 saddles from the same search were set against experiments, mostly for small molecules on silicon and metals, r²SCAN+rVV10's energy from the gas was off by 0.38 eV on average (70% of their mean size), and too low in 16. Against seven measured activation energies of eliminations from silanes, halodisilanes and germanes in the gas, r²SCAN+rVV10 with zero-point terms was off by 0.18 eV on average (8%), and missed our mark on the changes between like reactions (0.28 eV off, or about 100% of their mean size). On those molecules ωB97M-V (7%) and CCSD(T) (5%) met our marks. The highest step of one atom's removal didn't predict the measured activation energies of eight whole etches of Si and SiO₂, and missed our mark. Three of those, all by halogens or their atoms, had a stage for which no path to a stable product was found, and the other five were off by 0.8 eV on average (about 80%). These checks, and any counts of repeated searches, are from calculations in our DFT code, another code. The quickest 26 of 28 steps that were searched afresh in both codes had the same sort of outcome, though in one a search found only a part of the path. Their r²SCAN+rVV10 barriers and other energies differed by a mean 0.018 eV (under 2%), and by at most 0.05 eV but for two reaction energies (0.13 and 0.28 eV), whose searches probably found different products. The other 2 weren't compared. RPBE has no dispersion term, so can put a state that dispersion binds, as it does a large adsorbed molecule, far too high. The methods' agreement is therefore also counted without it. A value “on a cluster” is a hybrid's on the slab, corrected to the named method on a cluster that is cut from it, and so isn't independent of that hybrid's."], "members": [{"member": "HCl", "note": "Its own record lists a doubt. Its layer is crowded, and the value includes that strain or its relief.", "r²SCAN+rVV10": -0.37, "CCSD(T) on a cluster": -0.36, "HSE06-D3(BJ)": -0.4, "rev-vdW-DF2": -0.37, "RPBE": -0.03, "ωB97M-V on a cluster": -0.37}, {"member": "HF", "note": "Its own record lists a doubt. Its layer is crowded, and the value includes that strain or its relief.", "r²SCAN+rVV10": -0.44, "CCSD(T) on a cluster": -0.37, "HSE06-D3(BJ)": -0.41, "rev-vdW-DF2": -0.42, "RPBE": -0.22, "ωB97M-V on a cluster": -0.39}, {"member": "H₂O", "note": "Its own record lists a doubt. Its layer is crowded, and the value includes that strain or its relief.", "r²SCAN+rVV10": -0.44, "HSE06-D3(BJ)": -0.41, "rev-vdW-DF2": -0.41, "RPBE": -0.01}], "agreement": {"margin": 0.03, "all methods but CCSD(T) on a cluster and RPBE and ωB97M-V on a cluster": {"on_each_member's_sign": {"agree": 3, "disagree": 0}, "on_each_pair's_order": {"agree": 0, "disagree": 0, "too_close_to_tell": 3}}, "all methods": {"on_each_member's_sign": {"agree": 1, "disagree": 0, "too_close_to_tell": 2}, "on_each_pair's_order": {"agree": 0, "disagree": 0, "too_close_to_tell": 3}}, "HSE06-D3(BJ) against r²SCAN+rVV10": {"on_each_member's_sign": {"agree": 3, "disagree": 0}, "on_each_pair's_order": {"agree": 0, "disagree": 0, "too_close_to_tell": 3}, "mean_difference": 0.01, "mean_absolute_difference_as_percent_of_the_mean_size": 7.2, "mean_absolute_difference_in_changes_between_members_as_percent_of_their_mean_size": 85.7}, "rev-vdW-DF2 against r²SCAN+rVV10": {"on_each_member's_sign": {"agree": 3, "disagree": 0}, "on_each_pair's_order": {"agree": 2, "disagree": 0, "too_close_to_tell": 1}, "mean_difference": 0.0167, "mean_absolute_difference_as_percent_of_the_mean_size": 4.0, "mean_absolute_difference_in_changes_between_members_as_percent_of_their_mean_size": 42.9}, "RPBE against r²SCAN+rVV10": {"on_each_member's_sign": {"agree": 1, "disagree": 0, "too_close_to_tell": 2}, "on_each_pair's_order": {"agree": 1, "disagree": 0, "too_close_to_tell": 2}, "mean_difference": 0.33, "mean_absolute_difference_as_percent_of_the_mean_size": 79.2, "mean_absolute_difference_in_changes_between_members_as_percent_of_their_mean_size": 300.0}, "CCSD(T) on a cluster against r²SCAN+rVV10": {"on_each_member's_sign": {"agree": 2, "disagree": 0}, "on_each_pair's_order": {"agree": 0, "disagree": 0, "too_close_to_tell": 1}, "mean_difference": 0.04, "mean_absolute_difference_as_percent_of_the_mean_size": 9.9, "mean_absolute_difference_in_changes_between_members_as_percent_of_their_mean_size": 85.7}, "ωB97M-V on a cluster against r²SCAN+rVV10": {"on_each_member's_sign": {"agree": 2, "disagree": 0}, "on_each_pair's_order": {"agree": 0, "disagree": 0, "too_close_to_tell": 1}, "mean_difference": 0.025, "mean_absolute_difference_as_percent_of_the_mean_size": 6.2, "mean_absolute_difference_in_changes_between_members_as_percent_of_their_mean_size": 71.4}}}, {"quantity": "the reaction energy, in eV", "methods_and_checks": ["Plane-wave PAW DFT on slabs in VASP 6.6.1, with no zero-point terms. A learned potential proposed the structures, r²SCAN+rVV10 converged them, and any other method is a single point on those. Where 17 saddles from the same search were set against experiments, mostly for small molecules on silicon and metals, r²SCAN+rVV10's energy from the gas was off by 0.38 eV on average (70% of their mean size), and too low in 16. Against seven measured activation energies of eliminations from silanes, halodisilanes and germanes in the gas, r²SCAN+rVV10 with zero-point terms was off by 0.18 eV on average (8%), and missed our mark on the changes between like reactions (0.28 eV off, or about 100% of their mean size). On those molecules ωB97M-V (7%) and CCSD(T) (5%) met our marks. The highest step of one atom's removal didn't predict the measured activation energies of eight whole etches of Si and SiO₂, and missed our mark. Three of those, all by halogens or their atoms, had a stage for which no path to a stable product was found, and the other five were off by 0.8 eV on average (about 80%). These checks, and any counts of repeated searches, are from calculations in our DFT code, another code. The quickest 26 of 28 steps that were searched afresh in both codes had the same sort of outcome, though in one a search found only a part of the path. Their r²SCAN+rVV10 barriers and other energies differed by a mean 0.018 eV (under 2%), and by at most 0.05 eV but for two reaction energies (0.13 and 0.28 eV), whose searches probably found different products. The other 2 weren't compared. RPBE has no dispersion term, so can put a state that dispersion binds, as it does a large adsorbed molecule, far too high. The methods' agreement is therefore also counted without it. A value “on a cluster” is a hybrid's on the slab, corrected to the named method on a cluster that is cut from it, and so isn't independent of that hybrid's."], "members": [{"member": "HCl", "note": "Its own record lists a doubt. Its layer is crowded, and the value includes that strain or its relief.", "r²SCAN+rVV10": -1.02, "CCSD(T) on a cluster": -1.0, "HSE06-D3(BJ)": -0.99, "rev-vdW-DF2": -0.95, "RPBE": -0.96, "ωB97M-V on a cluster": -0.99}, {"member": "HF", "note": "Its own record lists a doubt. Its layer is crowded, and the value includes that strain or its relief.", "r²SCAN+rVV10": -1.71, "CCSD(T) on a cluster": -1.67, "HSE06-D3(BJ)": -1.55, "rev-vdW-DF2": -1.55, "RPBE": -1.69, "ωB97M-V on a cluster": -1.61}, {"member": "H₂O", "note": "Its own record lists a doubt. Its layer is crowded, and the value includes that strain or its relief.", "r²SCAN+rVV10": -1.25, "CCSD(T) on a cluster": -1.22, "HSE06-D3(BJ)": -1.13, "rev-vdW-DF2": -1.13, "RPBE": -1.19, "ωB97M-V on a cluster": -1.18}], "agreement": {"margin": 0.03, "all methods but CCSD(T) on a cluster and RPBE and ωB97M-V on a cluster": {"on_each_member's_sign": {"agree": 3, "disagree": 0}, "on_each_pair's_order": {"agree": 3, "disagree": 0}}, "all methods": {"on_each_member's_sign": {"agree": 3, "disagree": 0}, "on_each_pair's_order": {"agree": 3, "disagree": 0}}, "HSE06-D3(BJ) against r²SCAN+rVV10": {"on_each_member's_sign": {"agree": 3, "disagree": 0}, "on_each_pair's_order": {"agree": 3, "disagree": 0}, "mean_difference": 0.103, "mean_absolute_difference_as_percent_of_the_mean_size": 7.8, "mean_absolute_difference_in_changes_between_members_as_percent_of_their_mean_size": 18.8}, "rev-vdW-DF2 against r²SCAN+rVV10": {"on_each_member's_sign": {"agree": 3, "disagree": 0}, "on_each_pair's_order": {"agree": 3, "disagree": 0}, "mean_difference": 0.117, "mean_absolute_difference_as_percent_of_the_mean_size": 8.8, "mean_absolute_difference_in_changes_between_members_as_percent_of_their_mean_size": 13.0}, "CCSD(T) on a cluster against r²SCAN+rVV10": {"on_each_member's_sign": {"agree": 3, "disagree": 0}, "on_each_pair's_order": {"agree": 3, "disagree": 0}, "mean_difference": 0.03, "mean_absolute_difference_as_percent_of_the_mean_size": 2.3, "mean_absolute_difference_in_changes_between_members_as_percent_of_their_mean_size": 2.9}, "RPBE against r²SCAN+rVV10": {"on_each_member's_sign": {"agree": 3, "disagree": 0}, "on_each_pair's_order": {"agree": 3, "disagree": 0}, "mean_difference": 0.0467, "mean_absolute_difference_as_percent_of_the_mean_size": 3.5, "mean_absolute_difference_in_changes_between_members_as_percent_of_their_mean_size": 5.8}, "ωB97M-V on a cluster against r²SCAN+rVV10": {"on_each_member's_sign": {"agree": 3, "disagree": 0}, "on_each_pair's_order": {"agree": 3, "disagree": 0}, "mean_difference": 0.0667, "mean_absolute_difference_as_percent_of_the_mean_size": 5.0, "mean_absolute_difference_in_changes_between_members_as_percent_of_their_mean_size": 10.1}}}]}